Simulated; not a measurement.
{"formula": "Ge5Se4S", "space_group": "C2/m", "property": "point defect", "of": {"defect": "Se vacancy", "site": ["Se", "4i", 0.3979, 0, 0.0983]}, "method": {"name": "r²SCAN supercell at one k-point, searched from several starting structures in PBEsol, corrected for its size, and set against HSE06's band edges", "program": "VASP 6.6.1, with our DFT code for the band edges and the permittivity, and pydefect 0.10.1 for the correction", "known_error": "Seven anion vacancies' levels were 0.6 eV from measured ones on average; formation energies were 0.5 eV off for Schottky and Frenkel pairs, nearly all in halides, and a like calculation of neutral oxygen vacancies was 0.8 eV off; those tests had no host whose gap r²SCAN closes."}, "caution": "Some of these results are doubtful; see the notes after them.", "structure": {"cell": {"a": 13.07, "b": 3.947, "c": 9.663, "beta": 119.5}, "sites": [["Ge", "2a", 0, 0, 0], ["Ge", "4i", 0.1965, 0, 0.7944], ["Ge", "4i", 0.4025, 0, 0.5953], ["Se", "4i", 0.1983, 0, 0.3027], ["Se", "4i", 0.3979, 0, 0.0983], ["S", "2c", 0, 0, 0.5]], "relaxed_in": "r²SCAN", "starting_structure": "a calculated one from the Alexandria database"}, "values": {"stable_charges": null, "transition_levels": null, "formation_energy_with_fermi_level_at_valence_band_top_eV": null, "formation_energy_with_fermi_level_in_mid_gap_eV": null}, "ground_state": {"method": "r²SCAN", "program": "our DFT code", "energy_above_hull_meV_per_atom": 120, "magnetic_order": "none"}, "notes_on_the_results": {"notes": ["Charges from +2 to −4 were calculated, in a supercell of 50 atoms whose images lie 9.7 Å apart. There, at one mean-value k-point, away from Γ, VASP relaxed 23 defect structures with PBEsol, and then, with r²SCAN, the best at each charge that the defect held. A relaxation stops, often at its first step in the second functional, once it is predicted to gain under 4 meV more in the first or 8 meV in the second, and that gain is counted. One that runs out of steps may have up to 50 meV left. The size correction (after Kumagai and Oba) uses a static permittivity taken as over 200. In our DFT code's perturbation theory with r²SCAN a polar vibration is imaginary, at 123i cm⁻¹, perhaps only for want of k-points, and that vibration is taken as real and very soft. That functional gives this crystal next to no gap, so the permittivity is a rough one, from a coarse k-mesh that avoids the points of high symmetry. Of two sites it is on the one that is lowest at a charge of +2, by 0.04 eV in PBEsol. Its other charges were started only there, and on another site its levels may differ.", "The band edges are HSE06's, by our DFT code, 0.2 eV apart. Aligned by the mean electrostatic potential, HSE06's valence-band top lies 0.08 eV below r²SCAN's, and its conduction-band bottom 0.08 eV above r²SCAN's, whose gap is 0.00 eV with the supercell's settings. Since its bands meet or nearly do, r²SCAN's edges needn't be the same states as HSE06's, so whatever rests on them is rough. Unless it is said below, a deep level stays put while those edges move, so its depth changes by that edge's shift.", "The defect's levels aren't settled, since the perfect crystal itself gains by the distortion that the defect sets off.", "What follows is what came out all the same, and none of it is settled. Started from the distortion around one of the defect's states, the perfect supercell falls by 0.35 eV in PBEsol, and each state's energy may hold a gain of that kind. As the Fermi level rises through the gap, the defect's charge goes from 0 to −1, then −2, then −3, then −4. (0/−1) is shallow: no deeper state of its hole was found, and a hydrogen-like model with a calculated band mass of 0.062 free-electron masses binds it by under 0.01 eV. (−1/−2) is shallow: no deeper state of its hole was found, and a hydrogen-like model with a calculated band mass of 0.062 free-electron masses binds it by under 0.01 eV. (−2/−3) is shallow: no deeper state of its hole was found, and a hydrogen-like model with a calculated band mass of 0.062 free-electron masses binds it by under 0.01 eV. (−3/−4) is shallow: no deeper state of its hole was found, and a hydrogen-like model with a calculated band mass of 0.062 free-electron masses binds it by roughly 0.016 eV.", "At a charge of −4, one Ge atom nearby moves 2.8 Å, into the empty site, and then has 5 Ge at 2.54 to 2.61 Å.", "Formation energy, not settled: −1.70 eV with the Fermi level in mid-gap (−1.41 eV at the valence-band top and −2.01 eV at the conduction-band bottom), under the conditions of growth that favour the defect most, with a chemical potential, counted from the element at 0 K, of −0.48 eV for Se, in equilibrium with elemental Ge and solid GeSe₂ from the Materials Project. Where the energy is below zero, the defect would form until it had moved the Fermi level. These energies put the crystal 120 meV per atom above its competing phases of other formulas, so it is taken as level with them, which narrows the chemical potentials' range or fixes them.", "At a charge of −4 the defect has more electrons than its kind usually holds. The extra electrons may be trapped on the host's atoms beside it, and no run shows whether they would be lower if trapped far away.", "At a charge of −4 it has in effect become Ge on Se's site beside a vacancy of Ge. No barrier to that change was calculated, so a plain vacancy may persist, with other levels. With so narrow a gap in r²SCAN the bands are far from parabolic, so the band mass is rough, and so is a shallow level's depth. Only the nearest neighbours are listed, so longer bonds may be left out.", "The remaining notes are on the crystal's structure and ground state.", "The ground state's bands, in r²SCAN, touch or overlap only slightly, and that functional can close a real gap."]}, "run_times": {"this_property": ["Our DFT code, r²SCAN single point (10 atoms, 48 k-points): 7 s on 4 vCPUs (AMD EPYC).", "Our DFT code, r²SCAN single point (10 atoms, 432 k-points): 13 s on 16 vCPUs (AMD EPYC).", "Our DFT code, r²SCAN single point with band energies, 2 runs (10 atoms, 216 k-points): 9 s (bands at 46 k-points) and 14 s (bands at 283 k-points) on 16 vCPUs (AMD EPYC).", "Our DFT code, r²SCAN single point with band energies, 2 runs (10 atoms): 11 s (108 k-points, bands at 4 k-points) and 19 s (216 k-points, bands at 15 k-points) on 4 vCPUs (AMD EPYC).", "Our DFT code, HSE06 single point with band energies, 4 runs (10 atoms, 81 k-points, bands at 5 k-points): 2.5 to 3.3 min each on 16 vCPUs (AMD EPYC), summing to 12 min.", "Our DFT code, r²SCAN DFPT permittivity and Born charges with their ground state (10 atoms, 54 k-points): 2.6 min on 16 vCPUs (AMD EPYC).", "Our DFT code, r²SCAN DFPT Γ-point phonons with their ground state (10 atoms, 54 k-points): 33 s on 16 vCPUs (AMD EPYC).", "pydefect, finite-size charge corrections, 26 runs: 2 to 3 s each on 4 vCPUs, summing to 53 s.", "Its runs, timed or not, include those on the perfect crystal, and any on an element, but not those behind its hull of competing phases."]}}